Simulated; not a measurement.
{"formula": "Sc2NiPt3Ga2", "space_group": "P3m1", "property": "Bader charges", "method": {"name": "r²SCAN, with Bader's analysis of the density", "program": "our DFT code", "known_error": "In our tests on over 100 crystals, our DFT code's and VASP's mean charges of an element differed by 0.01 e in the median, and by about 0.3 e at most, in perchlorates, where our DFT code's match a calculation with all the electrons."}, "notes": ["Sites are numbered by element in the order of the structure's list, and are given only where an element's atoms differ by 0.05 e or more.", "A Bader charge is not an oxidation state: in a salt it's usually smaller, and in an alloy it also counts how the atoms share the space.", "Our own script averages the atoms' charges, and gives any maximum of the density on a bond between two like atoms of a non-metal or metalloid to those atoms.", "Electrons between the atoms, as in an electride, count as an atom's unless the density has a maximum there.", "The values leave out spin–orbit coupling."], "values": {"mean_charges_e": {"Sc": 1.7, "Ni": -0.41, "Pt": -1.33, "Ga": 0.49}, "charges_of_unlike_sites_e": {"Pt1": -1.33, "Pt2": -1.42, "Pt3": -1.23, "Ga1": 0.35, "Ga2": 0.64}, "mean_basin_volumes_Å3": {"Sc": 10.4, "Ni": 14.5, "Pt": 22.8, "Ga": 13.8}}, "structure": {"cell": {"a": 4.219, "c": 8.519}, "sites": [["Sc", "1a", 0, 0, 0], ["Sc", "1b", "1/3", "2/3", 0.4906], ["Ni", "1a", 0, 0, 0.3268], ["Pt", "1a", 0, 0, 0.6417], ["Pt", "1b", "1/3", "2/3", 0.1668], ["Pt", "1b", "1/3", "2/3", 0.8352], ["Ga", "1c", "2/3", "1/3", 0.2536], ["Ga", "1c", "2/3", "1/3", 0.7427]], "relaxed_in": "r²SCAN", "starting_structure": "a calculated one from the Open Quantum Materials Database"}, "ground_state": {"method": "r²SCAN", "program": "our DFT code", "energy_above_hull_meV_per_atom": 28, "magnetic_order": "none"}, "run_times": {"this_property": ["Our DFT code, r²SCAN single point with Bader charges (8 atoms, 882 k-points): 41 s on 4 vCPUs (AMD EPYC)."]}}